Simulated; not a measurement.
{"formula": "CaFeGe2O6", "space_group": "C2/c", "property": "pair of antisites", "of": {"defect": "two of Ca, Fe and Ge on each other's sites", "charge": 0}, "method": {"name": "r²SCAN+U (U = 2.5 eV on Fe) supercell, relaxed in a fixed cell", "program": "dft", "known_error": "It wasn't checked against measurement; in our tests larger cells changed it by up to 0.52 eV, and may change it by more where the two atoms aren't neighbours or leave their sites."}, "notes": ["Only the neutral defect was calculated, though in a crystal with a gap a charged one may cost less.", "The remaining notes are on the crystal's structure and ground state.", "In our tests on oxides, the gap in r²SCAN with a U missed measured ones by 0.5 eV on average, and was about as often too wide as too narrow.", "r²SCAN+U can choose the wrong magnetic order, or give one to a crystal that really has none."], "structure": {"cell": {"a": 10.187, "b": 9.056, "c": 5.434, "beta": 103.83}, "sites": [["Ca", "4e", 0, 0.1948, 0.25], ["Fe", "4e", 0, 0.588, 0.25], ["Ge", "8f", 0.2139, 0.0985, 0.7714], ["O", "8f", 0.1117, 0.4053, 0.142], ["O", "8f", 0.1323, 0.258, 0.652], ["O", "8f", 0.1427, 0.0332, 0.0233]], "relaxed_in": "r²SCAN+U (U = 2.5 eV on Fe)", "starting_structure": "a calculated one from the Materials Project"}, "values": {"energy_to_exchange_two_nearby_atoms_eV": null}, "ground_state": {"method": "r²SCAN+U", "program": "dft", "energy_above_hull_meV_per_atom": 6, "magnetic_order": "antiferromagnetic"}, "notes_on_the_results": {"notes": ["Its energy isn't settled. It changes how the orbitals are filled over 5.0 Å away, so the supercell has left the crystal's state. In a supercell of 80 atoms that repeats every 10.3 Å, the calculation gave 0.72 eV for the exchange of Ca–Fe (3.35 Å). The swap is set against the supercell relaxed without it, which lies 0.03 eV under the undistorted crystal. A lone swap's energy in this crystal may be very different, so nothing here counts as a value. A learned potential (PET-OMat) gave DFT its first guess."]}, "run_times": {"this_property": ["The learned potential PET-OMat, relaxations of a supercell with an antisite pair (80 atoms, 8 defect positions): 96 s on 16 vCPUs (AMD EPYC).", "r²SCAN+U relaxation in a fixed cell, 3 runs (80 atoms, 6 k-points, spin-polarised): from 2.4 min (5 steps) to 3.2 min (6 steps) on 16 vCPUs (Intel Xeon), summing to 8.7 min.", "r²SCAN+U single point, 7 runs (spin-polarised): from 27 s (40 atoms, 12 k-points) to 7.4 min (80 atoms, 3×3×3 k-mesh) on 16 vCPUs (Intel Xeon), summing to 20 min.", "Together these used 8.0 vCPU-hours.", "Its runs, timed or not, include those on the perfect crystal."]}}